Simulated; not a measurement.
{"formula": "Mg15Zn", "space_group": "P-6m2", "property": "Bader charges", "method": {"name": "r²SCAN, with Bader's analysis of the density", "program": "our DFT code", "known_error": "In our tests on over 100 crystals, our DFT code's and VASP's mean charges of an element differed by 0.01 e in the median, and by about 0.3 e at most, in perchlorates, where our DFT code's match a calculation with all the electrons."}, "notes": ["A Bader charge is not an oxidation state: in a salt it's usually smaller, and in an alloy it also counts how the atoms share the space.", "Our own script averages the atoms' charges, and gives any maximum of the density on a bond between two like atoms of a non-metal or metalloid to those atoms.", "Electrons between the atoms, as in an electride, count as an atom's unless the density has a maximum there."], "caution": "Some of these results are doubtful; see the notes after them.", "values": {"mean_charges_e": {"Mg": null, "Zn": -2.43}, "mean_basin_volumes_Å3": {"Mg": 14.4, "Zn": 42.1}, "electrons_outside_the_atoms_per_formula_unit": null}, "structure": {"cell": {"a": 6.307, "c": 10.168}, "sites": [["Mg", "1a", 0, 0, 0], ["Mg", "2h", "1/3", "2/3", 0.2479], ["Mg", "3j", 0.5013, 0.4987, 0], ["Mg", "3k", 0.4982, 0.5018, 0.5], ["Mg", "6n", 0.8354, 0.1646, 0.2566], ["Zn", "1b", 0, 0, 0.5]], "relaxed_in": "r²SCAN", "starting_structure": "a calculated one from the Materials Project"}, "ground_state": {"method": "r²SCAN", "program": "our DFT code", "energy_above_hull_meV_per_atom": 19, "magnetic_order": "none"}, "notes_on_the_results": {"notes": ["The density has maxima away from the nuclei, whose 9.27 electrons per formula unit belong to no atom.", "Some are so faint that a small change of the density could remove them. Mg has +0.78 e with them and about +0.22 without, so its charge is not settled.", "The basins leave out 26% of the cell, where the density is under 0.001 electrons per bohr³ or belongs to no atom."]}, "run_times": {"this_property": ["Our DFT code, r²SCAN single point with Bader charges (16 atoms, 847 k-points): 31 s on 16 vCPUs (AMD EPYC)."]}}